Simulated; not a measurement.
{"material": "amorphous Hf₀.₉Ga₀.₁O₁.₄₂N₀.₃₅ on 4H-SiC", "family": "amorphous insulators on GaN and silicon carbide", "design": {"channel": "4H-SiC", "host": "Hf", "guest": "Ga", "share": 0.1, "nitrogen": 0.2}, "what": "one cell of amorphous Hf₀.₉Ga₀.₁O₁.₄₂N₀.₃₅", "formula": "Ga4Hf35N14O55", "method": "Quenched from the melt with the learned potential PET-MAD, which also gave the vibrations, and relaxed with its cell in r²SCAN (our DFT code). The gap with vibrations is from one snapshot, so its difference from the gap at rest is noisy. A gap is at Γ. It passes over one filled level for every 20 anions, and up to as many empty ones that are spread over fewer than ten atoms. The optical permittivity is from r²SCAN in VASP.", "check_against_measurements": {"summary": "Barriers for holes were compared with 18 photoemission values from three groups, mostly of simple oxides on GaN. A change of insulator within one group's values was 0.63 eV off, against 1.03 eV for predicting no change, but among the metal oxides alone it was hardly better than predicting no change. Barriers for electrons failed the same check (1.6 eV off, no better than no change), and oxynitrides, the interface's own dipole and the other properties are unchecked.", "properties": {"barrier for holes": {"bar": "missed, with an error in a change of 0.63 eV, where 0.5 was allowed and predicting no change gives 1.03", "least_change_taken_as_resolved": "0.65 eV"}}, "failed": {"barrier for electrons": "an error in a change of 1.63 eV, against a bar of 0.50 and 1.60 for predicting no change"}}, "known_limit": "Against 12 measured cases on GaN and SiC, ten of this method's conduction edges were within about 0.8 eV, as often high as low. MgO's was about 3 eV too low, and that of an oxide of Al and Ti 1.5 eV too high. So a change in the barrier for electrons between insulators was no better than predicting none.", "caveats": ["By our own rule, a cell is partly crystallised if its cations' strongest Bragg peak is over half a perfect crystal's. Glassy ones have 0.15 to 0.4 of it, and some lie between.", "The hybrid's gaps of these glasses can miss those of real films by about 2 eV either way. Silica's is 9.9 eV against a measured 8.9 (Afanas'ev and Stesmans, 2000), and MgO's barriers on GaN are 2.3 eV for holes and 0.1 for electrons, against a measured 1.2 and 2.8 (Supardan and colleagues, 2019)."], "quench_ps": 13.8, "partly_crystallised": false, "density_g_cm3": 9.098, "optical_permittivity_zz": 4.808, "gap_ev": {"r2scan": 3.588, "hse06": 4.474, "dielectric_dependent_pbe0": 4.877, "dielectric_dependent_pbe0_with_vibrations": 4.77}, "cations": {"Ga": {"anions_around": 4.0, "median_bond_angstrom": 1.881}, "Hf": {"anions_around": 6.371, "median_bond_angstrom": 2.123}}, "largest_force_left_ev_angstrom": 0.013, "structure_from_learned_potential": {"lattice_angstrom": [[11.118, 0.0, 0.0], [0.0, 11.118, 0.0], [0.0, 0.0, 11.118]], "sites_fractional": [["Hf", 0.3911, 0.3895, 0.6619], ["O", 0.6258, 0.8797, 0.3841], ["N", 0.0337, 0.4885, 0.5006], ["Hf", 0.9572, 0.6663, 0.8574], ["Hf", 0.2071, 0.302, 0.1914], ["Hf", 0.4844, 0.5255, 0.4223], ["O", 0.899, 0.5517, 0.2668], ["Hf", 0.6996, 0.4163, 0.6082], ["Hf", 0.8716, 0.1535, 0.3024], ["O", 0.4823, 0.0808, 0.4489], ["Hf", 0.597, 0.2109, 0.3636], ["N", 0.439, 0.7247, 0.4708], ["O", 0.5065, 0.0575, 0.9457], ["Hf", 0.3042, 0.5952, 0.147], ["Hf", 0.2576, 0.9045, 0.7655], ["Hf", 0.4635, 0.6917, 0.6597], ["Hf", 0.2494, 0.6402, 0.8408], ["O", 0.9157, 0.7447, 0.4461], ["Hf", 0.3118, 0.1486, 0.4076], ["O", 0.6633, 0.8733, 0.9267], ["O", 0.0983, 0.5625, 0.7761], ["O", 0.2332, 0.1259, 0.2135], ["O", 0.4646, 0.2524, 0.7764], ["Hf", 0.4271, 0.4131, 0.9336], ["O", 0.421, 0.2372, 0.2818], ["O", 0.0965, 0.8573, 0.1911], ["Ga", 0.8434, 0.4249, 0.3631], ["O", 0.5804, 0.0728, 0.6828], ["O", 0.6095, 0.7627, 0.1133], ["N", 0.5842, 0.6048, 0.2973], ["N", 0.9684, 0.6996, 0.0592], ["O", 0.0172, 0.2417, 0.8899], ["O", 0.7688, 0.2654, 0.9282], ["O", 0.1274, 0.7813, 0.8614], ["Hf", 0.7632, 0.86, 0.7629], ["O", 0.5607, 0.3572, 0.4781], ["O", 0.4034, 0.5584, 0.7823], ["N", 0.7359, 0.4754, 0.0763], ["O", 0.8654, 0.1877, 0.1215], ["Hf", 0.7946, 0.8008, 0.053], ["O", 0.141, 0.9142, 0.6103], ["O", 0.603, 0.795, 0.6889], ["N", 0.1304, 0.5689, 0.2241], ["Hf", 0.0549, 0.882, 0.0062], ["Hf", 0.2721, 0.8242, 0.5004], ["O", 0.7702, 0.5306, 0.479], ["N", 0.7651, 0.9335, 0.5922], ["O", 0.5924, 0.4359, 0.834], ["O", 0.3207, 0.4939, 0.5334], ["Ga", 0.4072, 0.1112, 0.6796], ["O", 0.0394, 0.0227, 0.8791], ["O", 0.3535, 0.235, 0.5732], ["Ga", 0.0459, 0.0164, 0.5133], ["O", 0.545, 0.5327, 0.6077], ["O", 0.3522, 0.5018, 0.2958], ["Hf", 0.9093, 0.6059, 0.5647], ["N", 0.2369, 0.5309, 0.9831], ["O", 0.2839, 0.3737, 0.8104], ["O", 0.5509, 0.2808, 0.0059], ["O", 0.8325, 0.8057, 0.2372], ["N", 0.389, 0.9337, 0.6332], ["O", 0.771, 0.655, 0.9048], ["Hf", 0.2648, 0.927, 0.1902], ["N", 0.7345, 0.1012, 0.4245], ["O", 0.9762, 0.2906, 0.3393], ["O", 0.2802, 0.9606, 0.3788], ["O", 0.1512, 0.1479, 0.4955], ["O", 0.2028, 0.3332, 0.3717], ["Hf", 0.4505, 0.1571, 0.1078], ["Hf", 0.1116, 0.4021, 0.8767], ["Hf", 0.618, 0.1807, 0.8432], ["Hf", 0.1854, 0.5244, 0.4041], ["N", 0.3573, 0.7641, 0.1839], ["O", 0.7028, 0.2623, 0.6993], ["Hf", 0.7141, 0.2942, 0.1112], ["Hf", 0.7857, 0.1243, 0.6069], ["O", 0.8213, 0.5044, 0.7111], ["Hf", 0.4976, 0.8787, 0.9962], ["O", 0.7757, 0.0567, 0.8181], ["Hf", 0.0002, 0.7261, 0.2773], ["O", 0.2635, 0.0864, 0.7746], ["O", 0.8979, 0.8397, 0.8909], ["O", 0.6137, 0.1512, 0.1849], ["Hf", 0.986, 0.5173, 0.1144], ["Hf", 0.8931, 0.1156, 0.9511], ["O", 0.1575, 0.7129, 0.4147], ["Hf", 0.5176, 0.771, 0.2893], ["O", 0.948, 0.4861, 0.9274], ["N", 0.7369, 0.3173, 0.2923], ["O", 0.8436, 0.3138, 0.5312], ["O", 0.4695, 0.5362, 0.0614], ["O", 0.278, 0.7296, 0.6695], ["O", 0.445, 0.9774, 0.1511], ["O", 0.8927, 0.9657, 0.0645], ["Hf", 0.8102, 0.8962, 0.4117], ["O", 0.3322, 0.2987, 0.058], ["O", 0.098, 0.3235, 0.6952], ["O", 0.8933, 0.7319, 0.6971], ["Hf", 0.5653, 0.9434, 0.5506], ["Hf", 0.7557, 0.4733, 0.8919], ["Ga", 0.617, 0.5741, 0.1379], ["N", 0.9659, 0.1227, 0.6259], ["N", 0.958, 0.9998, 0.3717], ["O", 0.0802, 0.3583, 0.0803], ["Hf", 0.0925, 0.1489, 0.7526], ["O", 0.3835, 0.8001, 0.8721], ["O", 0.2288, 0.9434, 0.0133], ["Hf", 0.0334, 0.3002, 0.5211]]}, "structure_after_r2scan": {"lattice_angstrom": [[11.598, 0.524, 0.064], [0.524, 11.1, -0.127], [0.064, -0.127, 10.803]], "sites_fractional": [["Hf", 0.3947, 0.3733, 0.6414], ["O", 0.6251, 0.8673, 0.3999], ["N", 0.0334, 0.4839, 0.5005], ["Hf", 0.9621, 0.6657, 0.8655], ["Hf", 0.2215, 0.2972, 0.198], ["Hf", 0.4754, 0.5241, 0.4201], ["O", 0.8992, 0.4787, 0.2579], ["Hf", 0.6998, 0.4349, 0.6274], ["Hf", 0.9057, 0.1001, 0.2658], ["O", 0.4915, 0.0767, 0.4506], ["Hf", 0.5886, 0.206, 0.3597], ["N", 0.4321, 0.7224, 0.4795], ["O", 0.5189, 0.0689, 0.9384], ["Hf", 0.2968, 0.6084, 0.1526], ["Hf", 0.2575, 0.8935, 0.801], ["Hf", 0.4722, 0.7001, 0.6813], ["Hf", 0.235, 0.6009, 0.8036], ["O", 0.9006, 0.7315, 0.4331], ["Hf", 0.3178, 0.1352, 0.414], ["O", 0.6781, 0.8829, 0.9357], ["O", 0.0773, 0.5477, 0.7618], ["O", 0.2316, 0.1224, 0.2188], ["O", 0.472, 0.2981, 0.7904], ["Hf", 0.4079, 0.4242, 0.9334], ["O", 0.4103, 0.2264, 0.2812], ["O", 0.1211, 0.852, 0.1808], ["Ga", 0.7951, 0.4251, 0.3643], ["O", 0.5525, 0.0798, 0.702], ["O", 0.6066, 0.762, 0.1101], ["N", 0.5683, 0.6086, 0.2998], ["N", 0.9682, 0.7023, 0.075], ["O", 0.0132, 0.2333, 0.8795], ["O", 0.7684, 0.2788, 0.9177], ["O", 0.1258, 0.7612, 0.8597], ["Hf", 0.7682, 0.873, 0.766], ["O", 0.5107, 0.3445, 0.4932], ["O", 0.4129, 0.5539, 0.7865], ["N", 0.717, 0.4878, 0.0724], ["O", 0.8478, 0.2118, 0.1213], ["Hf", 0.7869, 0.7812, 0.0558], ["O", 0.1495, 0.9336, 0.6335], ["O", 0.6153, 0.7964, 0.6953], ["N", 0.1258, 0.5843, 0.2395], ["Hf", 0.0543, 0.8795, 0.005], ["Hf", 0.2754, 0.8271, 0.513], ["O", 0.7615, 0.5458, 0.4886], ["N", 0.752, 0.9547, 0.5946], ["O", 0.6368, 0.4617, 0.801], ["O", 0.3117, 0.5093, 0.5474], ["Ga", 0.3904, 0.0897, 0.6991], ["O", 0.0374, 0.0095, 0.8623], ["O", 0.3411, 0.2147, 0.5913], ["Ga", 0.0536, 0.0073, 0.5012], ["O", 0.5497, 0.545, 0.5956], ["O", 0.341, 0.4985, 0.2988], ["Hf", 0.9042, 0.6008, 0.5648], ["N", 0.2443, 0.5495, 0.9811], ["O", 0.2677, 0.3997, 0.7954], ["O", 0.5542, 0.2947, 0.0028], ["O", 0.8258, 0.8414, 0.2268], ["N", 0.3906, 0.9239, 0.6398], ["O", 0.7874, 0.6572, 0.909], ["Hf", 0.2708, 0.9316, 0.1786], ["N", 0.759, 0.0972, 0.3864], ["O", 0.9968, 0.2195, 0.3313], ["O", 0.2984, 0.9512, 0.3773], ["O", 0.1589, 0.1299, 0.4999], ["O", 0.1965, 0.3304, 0.3833], ["Hf", 0.4629, 0.1638, 0.0961], ["Hf", 0.1006, 0.384, 0.858], ["Hf", 0.6219, 0.1942, 0.8358], ["Hf", 0.1796, 0.5298, 0.4183], ["N", 0.3631, 0.7683, 0.1882], ["O", 0.6896, 0.256, 0.6701], ["Hf", 0.6973, 0.3133, 0.1181], ["Hf", 0.7965, 0.1365, 0.5727], ["O", 0.8406, 0.4961, 0.7096], ["Hf", 0.5149, 0.8868, 0.9903], ["O", 0.7756, 0.0626, 0.8297], ["Hf", 0.0145, 0.7599, 0.2849], ["O", 0.2612, 0.0831, 0.7992], ["O", 0.8936, 0.8503, 0.9148], ["O", 0.614, 0.1542, 0.1802], ["Hf", 0.0037, 0.5148, 0.1298], ["Hf", 0.8963, 0.1297, 0.948], ["O", 0.1555, 0.7237, 0.4362], ["Hf", 0.5029, 0.7758, 0.3095], ["O", 0.9577, 0.4859, 0.9384], ["N", 0.668, 0.3541, 0.304], ["O", 0.8418, 0.3216, 0.5061], ["O", 0.4574, 0.5373, 0.0669], ["O", 0.2875, 0.7341, 0.6873], ["O", 0.4368, 0.9859, 0.1355], ["O", 0.9518, 0.0152, 0.0907], ["Hf", 0.7969, 0.8935, 0.4112], ["O", 0.3365, 0.2986, 0.0522], ["O", 0.0968, 0.3016, 0.6861], ["O", 0.8939, 0.738, 0.7031], ["Hf", 0.5622, 0.9419, 0.5695], ["Hf", 0.776, 0.4713, 0.8971], ["Ga", 0.5945, 0.5852, 0.1326], ["N", 0.9636, 0.1228, 0.6051], ["N", 0.9774, 0.945, 0.3691], ["O", 0.1041, 0.357, 0.0767], ["Hf", 0.0928, 0.1233, 0.7324], ["O", 0.4174, 0.8124, 0.865], ["O", 0.227, 0.9285, 0.9927], ["Hf", 0.034, 0.2944, 0.4994]]}, "run_times": ["r²SCAN and HSE06 on the channel's crystal in our DFT code (8 atoms): 8 s on 16 vCPUs (Intel Xeon).", "melt, quench and vibrations of the glass with PET-MAD, 6 runs (108 atoms): 1,229 to 2,431 s each on 4 vCPUs (AMD EPYC, Intel Xeon).", "r²SCAN relaxation of the glass in our DFT code, 6 runs (108 atoms): 190 to 1,023 s each on 16 vCPUs (AMD EPYC, Intel Xeon).", "levels of the glass in our DFT code, once with HSE06 and twice with dielectric-dependent PBE0, 6 runs (108 atoms): 527 to 1,532 s each on 16 vCPUs (AMD EPYC, Intel Xeon).", "melt and quench of the insulator on the channel with PET-MAD, 10 runs (287 atoms): 1,191 to 4,056 s each on 16 vCPUs (AMD EPYC).", "r²SCAN relaxation of the stack in our DFT code, 10 runs (383 atoms): 319 to 854 s each on 16 vCPUs (AMD EPYC, Intel Xeon)."]}